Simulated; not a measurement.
{"formula": "CaSnGeO5", "space_group": "C2/c", "property": "Mössbauer parameters", "of": {"nucleus": "119Sn"}, "method": {"name": "r²SCAN", "program": "dft", "known_error": "In our tests its isomer shifts missed 27 measured ones by 0.12 mm/s on average, and its splittings were typically a quarter off, and too large for tin(II)."}, "notes": ["The parameters are for atoms at rest. Velocities are for the γ ray of 23.87 keV. The splitting has the sign of eQVzz, for the excited level's tabulated quadrupole moment Q of −132 mb (Stone, IAEA, INDC(NDS)-0833, 2021).", "The isomer shift is against CaSnO₃ or SnO₂, from the density at the nucleus by a straight line that is fitted to the measured shifts of 27 sites. How well it ranks similar crystals hasn't been tested.", "Spin–orbit coupling is left out, which can move the gradients at and beside Sn. In our tests it moved some heavy elements' by next to nothing, and Bi's in Bi₂Se₃ by over half.", "The remaining notes are on the crystal's structure and ground state.", "The gap in r²SCAN is typically 20 to 30% too narrow, by our tests."], "structure": {"cell": {"a": 6.788, "b": 9.097, "c": 7.264, "beta": 113.49}, "sites": [["Ca", "4e", 0, 0.3324, 0.25], ["Sn", "4a", 0, 0, 0], ["Ge", "4e", 0, 0.6807, 0.25], ["O", "4e", 0, 0.085, 0.25], ["O", "8f", 0.1132, 0.2098, 0.6179], ["O", "8f", 0.1796, 0.4417, 0.9232]], "relaxed_in": "r²SCAN", "starting_structure": "a calculated one from the Alexandria database"}, "values": {"sites": {"Sn": {"isomer_shift_mm_per_s": 0.05, "quadrupole_splitting_mm_per_s": 1.31, "Vzz_1e21_V_per_m2": -15.7, "asymmetry": 0.21, "Vzz_axis": "towards a neighbouring O"}}}, "ground_state": {"method": "r²SCAN", "program": "dft", "energy_above_hull_meV_per_atom": 0, "magnetic_order": "none"}, "notes_on_the_results": {"notes": ["By Löwdin's projections, Sn's valence shell holds 0.79 s and 1.45 p electrons, of which the p orbital along the axis of Vzz holds 0.49 electrons, and the two across it 0.48 each on average. These counts move charge from anions to cations, so they compare only between sites with like neighbours, and to about 0.03 electron. In our tests an imbalance of under 0.2 electron followed the gradient poorly. In a few test crystals an s electron was worth about +3.6 mm/s of shift, and a p electron −0.4."]}, "run_times": {"this_property": ["r²SCAN single point with electric field gradients (16 atoms, 192 k-points): 7 s on 16 vCPUs (AMD EPYC).", "r²SCAN single point (16 atoms, 192 k-points): 9 s on 16 vCPUs (AMD EPYC).", "Together these used 4.3 vCPU-minutes."]}}